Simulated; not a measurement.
{"formula": "CaAlSi", "space_group": "P6_3/mmc", "property": "Raman spectrum", "method": {"name": "harmonic modes at Γ, from force constants by perturbation theory in r²SCAN", "program": "The DFT code, with our own scripts for the modes and their symmetries", "known_error": "In our tests on 8 metals, half of 23 measured Raman lines were met within 2.1%, but three were 13 to 15% off."}, "notes": ["Only a few kinds of bond are examined in naming a mode's motion, so it may also stretch others.", "The lines' areas aren't calculated.", "The k-points can move a metal's low modes far: in our tests a denser mesh raised one by half in one metal, and made a large imaginary one real in another."], "caution": "Some of these results are doubtful; see the notes after them.", "structure": {"cell": {"a": 4.191, "c": 26.361}, "sites": [["Ca", "2a", 0, 0, 0], ["Ca", "4e", 0, 0, 0.1676], ["Al", "2c", "1/3", "2/3", 0.25], ["Al", "4f", "1/3", "2/3", 0.0899], ["Si", "2d", "1/3", "2/3", 0.75], ["Si", "4f", "1/3", "2/3", 0.5786]], "relaxed_in": "r²SCAN", "starting_structure": "a calculated one from the Materials Project"}, "values": {"lines_allowed_by_symmetry": 11, "strongest_line_cm-1": null, "strongest_line_percent_of_area": null, "strongest_line_efficiency_1e-9_per_cm_per_sr": null, "total_efficiency_1e-9_per_cm_per_sr": null, "lines": [{"frequency_cm-1": 50, "symmetry": "E2g", "kinetic_energy_and_motion": "Ca 40%, Si 30%, Al 30%"}, {"frequency_cm-1": 98, "symmetry": "E1g", "kinetic_energy_and_motion": "Si 35%, Al 34%, Ca 31%"}, {"frequency_cm-1": 102, "symmetry": "A1g", "kinetic_energy_and_motion": "Al 80%, Ca 16%"}, {"frequency_cm-1": 131, "symmetry": "E2g", "kinetic_energy_and_motion": "Si 53%, Al 47%"}, {"frequency_cm-1": 135, "symmetry": "A1g", "kinetic_energy_and_motion": "Si 84%, Ca 16%"}, {"frequency_cm-1": 177, "symmetry": "E1g", "kinetic_energy_and_motion": "Ca 68%, Si 18%"}, {"frequency_cm-1": 195, "symmetry": "E2g", "kinetic_energy_and_motion": "Ca 59%, Si 23%, Al 17%"}, {"frequency_cm-1": 200, "symmetry": "A1g", "kinetic_energy_and_motion": "Ca 68%, Al 20%"}, {"frequency_cm-1": 443, "symmetry": "E2g", "kinetic_energy_and_motion": "Al 53%, Si 47%; stretches Al–Si"}, {"frequency_cm-1": 444, "symmetry": "E1g", "kinetic_energy_and_motion": "Al 53%, Si 47%; stretches Al–Si"}, {"frequency_cm-1": 456, "symmetry": "E2g", "kinetic_energy_and_motion": "Al 53%, Si 47%; stretches Al–Si"}], "optical_modes_by_where_symmetry_allows_them": {"Raman": "3A1g + 3E1g + 5E2g", "infrared": "5A2u + 5E1u", "neither Raman nor infrared": "5B1g + 4B2u + 4E2u"}}, "ground_state": {"method": "r²SCAN", "program": "dft", "energy_above_hull_meV_per_atom": 0, "magnetic_order": "none"}, "notes_on_the_results": {"notes": ["In r²SCAN the crystal has no gap, so any laser would be in resonance.", "A separate calculation of its harmonic spectrum, by frozen waves, found no imaginary mode at its own wavevectors."]}, "run_times": {"this_property": ["r²SCAN DFPT Γ-point phonons with their ground state (18 atoms, 288 k-points): 8.9 min on 16 vCPUs (Intel Xeon)."]}}